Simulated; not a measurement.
{"formula": "ScZnGe", "space_group": "P6_3/mmc", "property": "relaxed structure and formation energy", "method": {"name": "r²SCAN", "program": "dft", "known_error": "On alloys and other crystals with few anions or none in our tests, it missed measured formation enthalpies by 0.05 eV per atom and volumes by 1.5% on average. Its competing phases and elements may have used any of our builds. Put on one zero, their energies agreed within 0.13 meV per atom in nine of ten, but about one magnetic run in fifty ended in another state."}, "notes": ["A learned potential took the relaxation's first steps, and DFT finished it. No distortion of lower symmetry was looked for, except any that an order of spins or orbitals brings, so the crystal may be unstable against one.", "The hull is built from a list of measured and predicted phases of these elements, in the same method. Most of those were relaxed by a learned potential and then loosely by DFT, which in a few left the potential's cell as it was.", "In our tests the cohesive energies of 22 transition metals missed by 0.4 eV per atom on average, and a compound carries its elements' errors in proportion.", "The states at the Fermi level are averaged over about 0.1 eV.", "A label such as Sc1 counts that element's sites, in the structure's order.", "The formation energy is relative to hcp Sc (ferromagnetic in r²SCAN, unlike the real metal; the moments lower that metal by about 40 meV per Sc atom), hcp Zn and diamond Ge.", "Our list of phases has no other structure of this formula, so none was compared."], "values": {"formation_energy_eV_per_atom": -0.625, "energy_above_hull_meV_per_atom": 0, "cohesive_energy_eV_per_atom": 3.75, "band_gap_eV": 0.0, "states_at_fermi_level_per_eV_per_atom": 0.17, "unenhanced_sommerfeld_coefficient_mJ_per_K2_per_mol_of_atoms": 0.4, "density_g_per_cm3": 5.73, "volume_Å3_per_atom": 17.68, "magnetic_order": "none", "dimensions_of_bonding": 3, "is_polar": false, "nearest_neighbours_Å": {"Zn–Ge": 2.45, "Sc–Zn": 2.76, "Sc–Ge": 2.87}, "neighbours": {"Sc1": "6 Ge at 2.87 Å, 6 Zn at 3.25 Å and 2 Sc at 3.64 Å", "Sc2": "6 Zn at 2.76 Å, 6 Ge at 3.12 Å and 2 Sc at 3.64 Å", "Zn": "3 Ge at 2.45 Å, 6 Sc (3 at 2.76 and 3 at 3.25 Å) and 1 Zn at 2.82 Å", "Ge": "3 Zn at 2.45 Å and 6 Sc (3 at 2.87 and 3 at 3.12 Å)"}, "lowest_mixture_of_other_formulas": [{"formula": "Sc3Zn4Ge2", "space_group": "P-62m", "share_of_atoms": 0.75, "formation_energy_eV_per_atom": -0.625, "structure_is_by_analogy": true}, {"formula": "ScGe", "space_group": "Cmcm", "share_of_atoms": 0.167, "formation_energy_eV_per_atom": -0.895, "structure_is_from": "the Materials Project"}, {"formula": "Ge", "share_of_atoms": 0.083}], "energy_above_that_mixture_meV_per_atom": -7}, "structure": {"cell": {"a": 4.103, "c": 14.551}, "sites": [["Sc", "2a", 0, 0, 0], ["Sc", "2b", 0, 0, 0.25], ["Zn", "4f", "1/3", "2/3", 0.1531], ["Ge", "4f", "1/3", "2/3", 0.6108]], "relaxed_in": "r²SCAN", "before_relaxation": {"source": "a calculated one, made by putting other elements into a structure from the Materials Project or the Crystallography Open Database and relaxing it with the learned potential PET-OMat", "space_group": "P6_3/mmc", "cell": {"a": 4.162, "c": 14.375}, "sites": [["Sc", "2a", 0, 0, 0], ["Sc", "2b", 0, 0, 0.25], ["Zn", "4f", "1/3", "2/3", 0.1506], ["Ge", "4f", "1/3", "2/3", 0.6095]]}}, "notes_on_the_results": {"notes": ["The relaxed crystal is itself among the listed phases, one built by analogy with a form of YZnGe.", "No lower state came from starting with parallel spins.", "Its electrons could fill whole bands, but these overlap the next by at least 0.96 eV."]}, "run_times": {"relaxation_and_ground_state": ["The learned potential PET-MAD, first guess at the structure, which DFT may not use (12 atoms): 16 s on 4 vCPUs (Intel Xeon).", "r²SCAN single point, 5 runs (12 atoms): from 9 s (243 k-points, light settings) to 18 s (576 k-points) on 4 vCPUs (AMD EPYC), summing to 73 s.", "r²SCAN relaxation (12 atoms, 243 k-points, 6 steps): 10 s on 16 vCPUs (AMD EPYC).", "r²SCAN single point with band energies (12 atoms, 300 k-points, bands at 108 k-points): 9 s on 16 vCPUs (AMD EPYC).", "Together these used 11 vCPU-minutes."]}}